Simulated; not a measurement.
{"formula": "Ba2Zn4Ga3Sn", "space_group": "P-4m2", "property": "orbital make-up of the electronic states", "method": {"name": "r²SCAN, with Löwdin's projections of the states", "program": "our DFT code", "known_error": "In our tests on 61 crystals, our DFT code and VASP agreed within 0.05 eV on a centre and 1 point on a share nine times in ten, but another choice of orbitals often changes a share by 10 to 60% of itself, and typically moves a centre by 0.1 eV, or by 0.3 for an early metal's d and 0.7 for a metal's p."}, "notes": ["Our DFT code projects the states on free atoms' orbitals, made orthogonal by Löwdin's method, and our own script averages over energy, so counts and shares are approximate.", "A shell's centre is the mean energy of the middle 80% of its filled states, over all its element's atoms, and its marks are the means around their 10% and 90% points. Its count includes its share of the bonds, so a formally empty shell has one too.", "In our tests against measurement (in arXiv:1505.05245 and arXiv:2007.11150), r²SCAN put the d states of Zn and Cd 1.6 to 3.2 eV too high.", "Energies are from the Fermi level, and states are counted down to −17 eV. A shell may have gaps between its marks, so its centre is a mean and needn't be a level. Weight in a distant band can pull a mark far out, and the centre too.", "Densities of states are of both spins, and are converged to about 5%, except beside narrow peaks and in dips. Those at the Fermi level are averaged over about 0.1 eV, so beside a steep edge they take in its tail.", "The rest of the states lies in shells that aren't named, such as most elements' outer s, or in no orbital, as between the atoms. Most metals' empty p shells aren't projected on, so their neighbours' counts and shares take in part of that weight.", "The empty d shell of Ba is projected on for the shares, and not for the counts.", "The d shell of Ba is wide enough to take in part of the neighbours' states, so its weight at the Fermi level can be too high.", "These states are calculated without spin–orbit coupling, which would split Ba 5p and Sn 5p."], "values": {"filled_shells": {"Ba 5p": {"electrons_per_atom": 6.0, "centre_eV": -13.4, "lower_mark_eV": -13.6, "upper_mark_eV": -12.5}, "Zn 3d": {"electrons_per_atom": 10.0, "centre_eV": -7.33, "lower_mark_eV": -7.6, "upper_mark_eV": -7.0}, "Ga 4s": {"electrons_per_atom": 1.6, "centre_eV": -5.93, "lower_mark_eV": -8.4, "upper_mark_eV": -2.2}, "Ga 4p": {"electrons_per_atom": 3.1, "centre_eV": -2.14, "lower_mark_eV": -6.9, "upper_mark_eV": -0.4}, "Sn 5s": {"electrons_per_atom": 1.6, "centre_eV": -7.23, "lower_mark_eV": -9.5, "upper_mark_eV": -2.9}, "Sn 5p": {"electrons_per_atom": 3.4, "centre_eV": -2.74, "lower_mark_eV": -7.1, "upper_mark_eV": -0.6}}, "states_at_the_fermi_level_per_eV_per_atom": 0.41, "mean_states_per_eV_per_atom_in_ranges_from_the_fermi_level": {"−1.5 to 0 eV": 0.49, "−0.3 to 0 eV": 0.42, "0 to 0.3 eV": 0.4, "0 to 1.5 eV": 0.26}, "shares_at_the_fermi_level_percent": {"Ga 4p": 43, "Ba 5d": 27, "Sn 5p": 11, "Ga 4s": 4, "Zn 3d": 1, "Sn 5s": 1, "the rest": 12}, "states_at_the_fermi_level_per_eV_per_atom_of_its_element": {"Ba 5d": 0.56, "Zn 3d": 0.014, "Ga 4s": 0.053, "Ga 4p": 0.59, "Sn 5s": 0.052, "Sn 5p": 0.44}}, "structure": {"cell": {"a": 4.535, "c": 11.074}, "sites": [["Ba", "2g", 0, 0.5, 0.2422], ["Zn", "1a", 0, 0, 0], ["Zn", "1b", 0.5, 0.5, 0], ["Zn", "2g", 0, 0.5, 0.6415], ["Ga", "1c", 0.5, 0.5, 0.5], ["Ga", "2g", 0, 0.5, 0.8786], ["Sn", "1d", 0, 0, 0.5]], "relaxed_in": "r²SCAN", "starting_structure": "a calculated one from the Alexandria database"}, "ground_state": {"method": "r²SCAN", "program": "our DFT code", "energy_above_hull_meV_per_atom": 63, "magnetic_order": "none"}, "notes_on_the_results": {"notes": ["Within 1.5 eV of the Fermi level the density of states, per eV and atom and averaged over about 0.1 eV, is highest (0.66) at −0.70 eV. It stays above half of that from −2.33 to +0.28 eV, which reaches beyond those 1.5 eV. Within 1.5 eV of the Fermi level it is lowest (0.13) at +0.90 eV."]}, "run_times": {"this_property": ["Our DFT code, r²SCAN single point with density of states, 2 runs (10 atoms, 256 k-points, 1,350-point k-mesh for the density of states): 40 to 41 s each on 16 vCPUs (AMD EPYC).", "Of these, the runs added for the analysis of the shells (methods run: r²SCAN) used 11 vCPU-minutes.", "Of these, the runs added for the analysis of the Fermi level (methods run: r²SCAN) used 11 vCPU-minutes.", "A calculation may also rest on runs that weren't added for it."]}}